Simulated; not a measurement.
{"formula": "La6FeTe2", "space_group": "P-62m", "property": "magnetic ordering temperature, exchange couplings and magnons", "method": {"name": "r²SCAN linear response, with a classical Monte Carlo", "program": "The DFT code and UppASD 6.0.2"}, "notes": ["The spins are turned slightly, with all the electrons free to relax, and the energy is mapped on E = −Σ J e·e over pairs of unit vectors, so a positive J favours parallel spins.", "The response is on a k-mesh of 200 points, with 192 empty bands and a smearing of 0.1 eV.", "The model leaves out anisotropy, which can hold a collinear order against a small gain.", "The Curie–Weiss temperature is much rougher than an ordering temperature, and can have the wrong sign where couplings compete.", "A coupling's neighbours are the number of such pairs that an atom of its first site has, on average.", "An element's sites are numbered as they come in the structure.", "The values leave out spin–orbit coupling.", "The remaining notes are on the crystal's structure and ground state.", "r²SCAN+rVV10 can give a metal moments that are too large, or that the real one lacks, and can choose the wrong order.", "r²SCAN puts the magnetic metals Cr, Fe and Co too low in energy beside many of their compounds, so this crystal's energy above the hull may be too high."], "caution": "Some of these results are doubtful; see the notes after them.", "structure": {"cell": {"a": 8.794, "c": 4.137}, "sites": [["La", "3f", 0.417, 0, 0], ["La", "3g", 0.7613, 0, 0.5], ["Fe", "1a", 0, 0, 0], ["Te", "2d", "1/3", "2/3", 0.5]], "relaxed_in": "r²SCAN+rVV10", "starting_structure": "a calculated one from the Alexandria database"}, "values": {"neel_temperature_K": null, "mean_field_temperature_K": null, "curie_weiss_temperature_K": 292, "model_keeps_the_order": false, "magnon_bandwidth_meV": null, "mean_spins_within_spheres_μB": {"Fe": 2.54}, "chief_couplings": [{"pair": "Fe–Fe", "distance_Å": 4.14, "neighbours": 2, "spins": "parallel", "J_meV": 53.8}, {"pair": "Fe–Fe", "distance_Å": 8.27, "neighbours": 2, "spins": "parallel", "J_meV": 5.4}, {"pair": "Fe–Fe", "distance_Å": 8.79, "neighbours": 6, "spins": "67% opposed", "J_meV": -5.6}, {"pair": "Fe–Fe", "distance_Å": 9.72, "neighbours": 12, "spins": "67% opposed", "J_meV": -1.5}]}, "ground_state": {"method": "r²SCAN+rVV10", "program": "dft", "energy_above_hull_meV_per_atom": 75, "magnetic_order": "antiferromagnetic"}, "notes_on_the_results": {"notes": ["In this calculation it is a metal. The moments on La1 (0.17 μB) and La2 (0.27 μB) count as induced, and not as spins.", "All of one atom's couplings add up to: Fe +134 meV. In such a sum each counts as positive where it favours this order. The model fades them out between 7 and 14 Å, and each sum is of the faded ones, though the chief couplings are given whole. Pairs that the crystal's symmetry relates have different couplings in this order, which no Heisenberg model on a rigid lattice would give. One cause may be that the order strains the cell, so that the pairs' lengths differ from those listed by up to 0.03 Å. The couplings are therefore averaged, and then add up to: Fe +132 meV. In the model, parallel spins lie 28 meV per spin above this order, with the structure held.", "Cooled in UppASD, the model ends in a spiral or canted state, 3.4 meV per spin below this order. That gain is 4.9% of the cooled state's energy. In that state the Fe–Fe pairs at 8.79 Å that are parallel in this order have a mean cosine of −0.50, and the Fe–Fe pairs at 8.79 Å that are opposed in this order have a mean cosine of −0.50. That is for the averaged couplings. With those that were calculated, a small turn lowers this order's energy.", "In a classical Monte Carlo (UppASD) the cooled state orders at 233 K, against 536 K in mean field. Since that state isn't the collinear order that was calculated, neither of its temperatures is given as a value. Couplings from small turns may not hold so far from the calculated order, so they suggest only that turning some spins would lower it.", "The remaining notes are on the crystal's structure and ground state.", "A non-collinear magnetic order, of which none was calculated, is likely to be lower.", "In its magnetic order, a distortion strains the crystal by up to 0.4%, which is averaged out in the structure that is given."]}, "run_times": {"this_property": ["r²SCAN single point (18 atoms, 36 k-points, spin-polarised, light settings): 64 s on 4 vCPUs (AMD EPYC).", "r²SCAN single point with exchange couplings (18 atoms, 200 k-points, spin-polarised): 23 min on 32 vCPUs (AMD EPYC).", "UppASD, classical Heisenberg Monte Carlo temperature scan with the model's ground state (2 spins and 36 couplings per cell, supercells of some thousands of spins): 33 s on 16 vCPUs (AMD EPYC).", "Together these used 12 vCPU-hours."]}}